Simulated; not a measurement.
{"formula": "AuBr", "space_group": "P4_2/ncm", "property": "large polarons", "method": {"name": "r²SCAN+rVV10, by Fröhlich's model and Feynman's solution of it, from the band masses, the Born charges and the vibrations at Γ, with the response to a field in r²SCAN", "program": "dft", "known_error": "In our tests on six simple semiconductors and halides, the electrons' coupling lay within 20% of the value that follows from measurements in five (listed by Devreese, arXiv:cond-mat/0004497) and was half of it in CuCl (whose measured phonon we took from memory), and holes, edges of d or f bands and compounds of Pb, Bi or Po weren't tested."}, "notes": ["Spin–orbit coupling is left out. Where an edge is made of the levels of Au or Br, other than s levels, it can change that carrier's mass severalfold, and the other values change with the mass.", "Masses are in electron masses, at the polar phonons' energy from each band edge, and α is the Fröhlich coupling. The model leaves out short-range forces, which can trap a carrier whatever its α.", "The remaining notes are on the crystal's structure and ground state.", "In our tests on compounds of Rh, Ir, Pd, Pt or Au with oxygen or a halogen, the gap in r²SCAN+rVV10 was typically 30 to 50% narrower than HSE06's, which may itself be too wide."], "caution": "Some of these results are doubtful; see the notes after them.", "values": {"electron_frohlich_coupling": null, "electron_polaron_binding_meV": null, "electron_polaron_mass_m_e": null, "hole_frohlich_coupling": null, "hole_polaron_binding_meV": null, "hole_polaron_mass_m_e": null, "mean_longitudinal_polar_phonon_meV": null}, "structure": {"origin_choice": 2, "cell": {"a": 4.156, "c": 12.6}, "sites": [["Au", "4c", 0, 0, 0.5], ["Br", "4e", 0.25, 0.25, 0.1584]], "relaxed_in": "r²SCAN+rVV10", "starting_structure": "a measured one from the Crystallography Open Database"}, "ground_state": {"method": "r²SCAN+rVV10", "program": "dft", "energy_above_hull_meV_per_atom": 8, "magnetic_order": "none"}, "notes_on_the_results": {"notes": ["A polar vibration is so soft that the coupling depends on small errors in the forces. The lowest polar one lies at 22 cm⁻¹, and its kinetic energy is 82% Au and 18% Br. Adding (2.5 meV)² to the square of each vibration's energy changes the coupling by more than our limit of 8%.", "ε∞ is 5.82 and ε₀ is 6.78, and 1/ε∞ − 1/ε₀, as a mean over directions, is 0.0233. The longitudinal polar modes that screen most lie between 7 and 29 meV. One mean stands for them only roughly. Of all this, only ε∞ counts as a value.", "Electrons, at Γ: the conductivity mass is 0.67, and α uses ⟨√m⟩² = 0.67. Summed over the polar modes, α is 0.67, and with a mean phonon of 12 meV the length √(ħ/2mω) is 22.0 Å. The polaron is bound by 7.9 meV, and its mass is 0.75. None of these numbers for the electrons counts as a value, since they rest on that soft vibration.", "Holes, at Γ: the conductivity mass is 0.73, and α uses ⟨√m⟩² = 0.83, over 2 bands. Summed over the polar modes, α is 0.71, and with a mean phonon of 12 meV the length √(ħ/2mω) is 19.5 Å. The polaron is bound by 8.6 meV, and its mass is 0.85. With the band's anisotropy, the coupling is taken to add to the polaron's mass as α = 0.87 would in a round band. By direction and band, the masses run from about 0.38 to 3.3 or more, so one mass stands for them only roughly. At 1.10 Å⁻¹ from this edge the band is still within 0.03 eV of it, where even the heaviest fitted mass would put it 1.38 eV away. So the band is flatter along that way than the model takes it to be, or has another valley there, and these carriers' values are rough. None of these numbers for the holes counts as a value, since they rest on that soft vibration.", "The remaining notes are on the crystal's structure and ground state.", "An estimate puts this formula's other structure higher. It rests on a stored DFT result in the DFT code's r²SCAN+D4, shifted by a fit to the scale of the DFT code's r²SCAN+rVV10. Only the shift depends on a structure that a learned potential relaxed."]}, "run_times": {"this_property": ["r²SCAN+rVV10 finite-difference Γ-point phonons with their ground state (8 atoms, 100 k-points): 34 s on 16 vCPUs (Intel Xeon).", "r²SCAN DFPT permittivity and Born charges with their ground state (8 atoms, 100 k-points, further k-points of its own for the field's response): 18 s on 16 vCPUs (AMD EPYC).", "r²SCAN+rVV10 single point with band energies, 2 runs (8 atoms, 50 k-points): 18 s (bands at 4 k-points) and 37 s (bands at 49 k-points) on 4 vCPUs (Intel Xeon).", "Together these used 18 vCPU-minutes."]}}